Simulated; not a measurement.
{"formula": "AgZn2AlTe4", "space_group": "I-42m", "property": "point defect", "of": {"defect": "Ag vacancy"}, "method": {"name": "r²SCAN+rVV10 supercell at one k-point, searched from several starting structures in PBEsol, corrected for its size, and set against HSE06's band edges", "program": "VASP 6.6.1, with our DFT code for the band edges and the permittivity, and pydefect 0.10.1 for the correction", "known_error": "This sort of defect wasn't checked systematically, but donors' levels deeper than 0.1 eV were 0.4 eV from measured ones on average, and anion vacancies' 0.6 eV; formation energies were 0.5 eV off for Schottky and Frenkel pairs, nearly all in halides, and a like calculation of neutral oxygen vacancies was 0.8 eV off."}, "notes": ["Charges from +1 to −1 were calculated, in a supercell of 48 atoms whose images lie 11.5 Å apart. There, at one mean-value k-point, away from Γ, VASP relaxed six defect structures with PBEsol, and then, with r²SCAN+rVV10, the best at each charge that the defect held. A relaxation stops, often at its first step in the second functional, once it is predicted to gain under 4 meV more in the first or 8 meV in the second, and that gain is counted. One that runs out of steps may have up to 50 meV left. The size correction (after Kumagai and Oba) uses a static permittivity of 10.0 to 10.1 by axis.", "The remaining notes are on the crystal's structure and ground state.", "r²SCAN+rVV10 puts Cu's and Ag's filled d levels too high, so such a compound's gap is typically 0.6 to 1.1 eV too narrow, and can close.", "With spin–orbit coupling a gap in r²SCAN+rVV10 is usually too narrow, so it needn't be nearer the real one than the gap without."], "values": {"host_band_gap_eV": 2.08, "stable_charges": [0, -1], "transition_levels": [{"charges": "0/-1", "above_valence_band_eV": 0.05, "below_conduction_band_eV": 2.03, "kind": "shallow acceptor"}], "formation_energy_with_fermi_level_at_valence_band_top_eV": {"0": 0.86, "-1": 0.92}, "formation_energy_with_fermi_level_in_mid_gap_eV": -0.12, "growth_for_these_energies": {"favours_the_defect": "most", "chemical_potentials_from_elements_at_0_K_eV": {"Ag": -0.19}, "in_equilibrium_with": ["the phases into which the crystal would decompose, in its place", "elemental Te", "solid ZnTe from the Materials Project", "solid ZnAl₂Te₄ from the Materials Project"]}, "opposite_growth": {"chemical_potentials_from_elements_at_0_K_eV": {"Ag": 0.0}, "in_equilibrium_with": ["the phases into which the crystal would decompose, in its place", "elemental Ag"], "adds_to_formation_energy_eV": 0.19}}, "structure": {"cell": {"a": 6.202, "c": 12.129}, "sites": [["Ag", "2a", 0, 0, 0], ["Zn", "4d", 0, 0.5, 0.25], ["Al", "2b", 0, 0, 0.5], ["Te", "8i", 0.2406, 0.2406, 0.3719]], "relaxed_in": "r²SCAN+rVV10", "starting_structure": "a calculated one, made by putting other elements into a structure from the Materials Project or the Crystallography Open Database and relaxing it with the learned potential PET-OMat"}, "ground_state": {"method": "r²SCAN+rVV10", "program": "our DFT code", "energy_above_hull_meV_per_atom": 5, "magnetic_order": "none"}, "notes_on_the_results": {"notes": ["Aligned by the mean electrostatic potential, HSE06's valence-band top lies 0.29 eV below r²SCAN+rVV10's, and its conduction-band bottom 0.18 eV above r²SCAN+rVV10's, whose gap is 1.61 eV with the supercell's settings. These values leave out spin–orbit coupling, which narrows the ground state's gap by 0.22 eV. Unless it is said below, a deep level stays put while those edges move, so its depth changes by that edge's shift.", "The level (0/−1) is shallow: no deeper state of its hole was found by a search that began in PBEsol, and a hydrogen-like model with a calculated band mass of 0.39 free-electron masses binds it by roughly 0.052 eV.", "At a charge of −1, its 4 nearest Te (at first 2.76 Å away) move about 0.2 Å inwards.", "These energies put the crystal 5 meV per atom above its competing phases of other formulas, which is within the functional's error, so it is taken as level with them, which narrows the chemical potentials' range or fixes them.", "With the Fermi level less than 1.16 eV below the conduction-band bottom its energy is below zero, so it would form until it had pushed the Fermi level back."]}, "run_times": {"this_property": ["Our DFT code, r²SCAN single point, 2 runs (8 atoms): 8 s (36 k-points) and 14 s (200 k-points) on 4 vCPUs (Intel Xeon 6975P-C).", "Our DFT code, r²SCAN single point with band energies, 3 runs (8 atoms): from 8 s (36 k-points, bands at 13 k-points) to 22 s (36 k-points, bands at 49 k-points) on 4 vCPUs, summing to 38 s.", "Our DFT code, HSE06 single point with band energies (8 atoms, 75 k-points, bands at 2 k-points): 61 s on 16 vCPUs (Intel Xeon).", "Our DFT code, r²SCAN DFPT Γ-point phonons, permittivity and Born charges with their ground state (8 atoms, 75 k-points, 7×7×7 k-mesh for the density and further k-points of its own for the field's response): 3.4 min on 4 vCPUs (Intel Xeon 6975P-C).", "pydefect, finite-size charge corrections, 5 runs: 2 s each on 4 vCPUs (Intel Xeon), summing to 10 s.", "Its runs, timed or not, include those on the perfect crystal, and any on an element, but not those behind its hull of competing phases."]}}